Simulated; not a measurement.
{"formula": "La2PtCu3Ge4", "space_group": "P-4m2", "property": "orbital make-up of the electronic states", "method": {"name": "r²SCAN, with Löwdin's projections of the states", "program": "our DFT code", "known_error": "In our tests on 61 crystals, our DFT code and VASP agreed within 0.05 eV on a centre and 1 point on a share nine times in ten, but another choice of orbitals often changes a share by 10 to 60% of itself, and typically moves a centre by 0.1 eV, or by 0.3 for an early metal's d and 0.7 for a metal's p."}, "notes": ["Our DFT code projects the states on free atoms' orbitals, made orthogonal by Löwdin's method, and our own script averages over energy, so counts and shares are approximate.", "A shell's centre is the mean energy of the middle 80% of its filled states, over all its element's atoms, and its marks are the means around their 10% and 90% points. Its count includes its share of the bonds, so a formally empty shell has one too.", "Energies are from the Fermi level, and states are counted down to −12 eV, or −17 for La 5d, Ge 4s and Ge 4p. A shell may have gaps between its marks, so its centre is a mean and needn't be a level. Weight in a distant band can pull a mark far out, and the centre too.", "Densities of states are of both spins, and are converged to about 5%, except beside narrow peaks and in dips. Those at the Fermi level are averaged over about 0.1 eV, so beside a steep edge they take in its tail.", "The rest of the states lies in shells that aren't named, such as most elements' outer s, or in no orbital, as between the atoms. Most metals' empty p shells aren't projected on, so their neighbours' counts and shares take in part of that weight.", "The d shell of La is wide enough to take in part of the neighbours' states, so its weight in the filled states and at the Fermi level can be too high.", "The f shell of La is empty in the free atom, so its count is mixed in from other states, and its weight in the filled states and at the Fermi level depends much on the projection.", "These states are calculated without spin–orbit coupling, which would split Pt 5d."], "values": {"filled_shells": {"La 5d": {"electrons_per_atom": 2.3, "centre_eV": -2.72, "lower_mark_eV": -8.2, "upper_mark_eV": -0.4}, "La 4f": {"electrons_per_atom": 0.2, "centre_eV": -1.97, "lower_mark_eV": -5.5, "upper_mark_eV": -0.2}, "Pt 5d": {"electrons_per_atom": 9.0, "centre_eV": -3.66, "lower_mark_eV": -5.3, "upper_mark_eV": -1.5}, "Cu 3d": {"electrons_per_atom": 9.7, "centre_eV": -3.47, "lower_mark_eV": -4.4, "upper_mark_eV": -2.4}, "Ge 4s": {"electrons_per_atom": 1.5, "centre_eV": -8.73, "lower_mark_eV": -10.6, "upper_mark_eV": -2.9}, "Ge 4p": {"electrons_per_atom": 3.0, "centre_eV": -3.19, "lower_mark_eV": -6.1, "upper_mark_eV": -0.7}}, "states_at_the_fermi_level_per_eV_per_atom": 0.33, "mean_states_per_eV_per_atom_in_ranges_from_the_fermi_level": {"−1.5 to 0 eV": 0.52, "−0.3 to 0 eV": 0.42, "0 to 0.3 eV": 0.36, "0 to 1.5 eV": 0.3}, "shares_at_the_fermi_level_percent": {"Ge 4p": 37, "La 5d": 26, "Pt 5d": 11, "Cu 3d": 10, "Ge 4s": 5, "La 4f": 5, "the rest": 7}, "states_at_the_fermi_level_per_eV_per_atom_of_its_element": {"La 5d": 0.44, "La 4f": 0.076, "Pt 5d": 0.35, "Cu 3d": 0.11, "Ge 4s": 0.039, "Ge 4p": 0.31}}, "structure": {"cell": {"a": 4.292, "c": 10.023}, "sites": [["La", "2g", 0, 0.5, 0.2519], ["Pt", "1a", 0, 0, 0], ["Cu", "1b", 0.5, 0.5, 0], ["Cu", "2g", 0, 0.5, 0.6242], ["Ge", "1c", 0.5, 0.5, 0.5], ["Ge", "1d", 0, 0, 0.5], ["Ge", "2g", 0, 0.5, 0.8681]], "relaxed_in": "r²SCAN", "starting_structure": "a calculated one from the Alexandria database"}, "ground_state": {"method": "r²SCAN", "program": "our DFT code", "energy_above_hull_meV_per_atom": 45, "magnetic_order": "none"}, "notes_on_the_results": {"notes": ["Within 1.5 eV of the Fermi level the density of states, per eV and atom and averaged over about 0.1 eV, is highest (0.62) at the lower end of that range. Within 1.5 eV of the Fermi level it is lowest (0.22) at +1.20 eV."]}, "run_times": {"this_property": ["Our DFT code, r²SCAN single point with density of states (10 atoms, 256 k-points, 1,575-point k-mesh for the density of states): 33 s on 16 vCPUs (AMD EPYC)."]}}